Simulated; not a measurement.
{"formula": "Tl2Nb6VCl18", "space_group": "R-3", "property": "surface energy and band edges", "of": {"face": "(1 0 -1 1)", "terminations": ["Cl, with V at 0.22 Å beneath it as cut", "Cl, with 2 Cl at 0.58 Å beneath it as cut"]}, "method": {"name": "r²SCAN+U (U = 1 eV on V) on a slab, with HSE06 for the band edges that are marked so", "program": "dft", "known_error": "Magnets with a gap are untested, and on ten faces of other crystals ionisation energies were on average 0.8 eV too low in r²SCAN and 0.4 eV off in HSE06, and up to 1.7 and 1.1 too low. No slab in those tests had a U."}, "notes": ["The slab was started in the crystal's magnetic order, and no other was tried at the face.", "The moments are sizes, for each element's outermost atoms, however deep those lie. Each is within a sphere whose radius is about 0.4 of its atom's shortest bond, so a change in that bond at the face changes the value by that alone.", "The cut breaks 6.1 Tl–Cl (3.48 to 3.50 Å), 2.5 V–Cl (2.56 Å) and 1.2 Nb–Cl (2.65 Å) bonds per nm², for the two new faces together.", "The slab's two sides differ, so its energy and stress are their means, and any pair of numbers is in the order of the terminations.", "With a U, the d or f electrons at a face may have several states, and no other was sought.", "The slab is bare and stoichiometric. A learned potential (PET-OMat) chose its cut and starting positions, from which r²SCAN+U relaxed it, with its middle held. A reconstruction may have been missed.", "The remaining notes are on the crystal's structure and ground state.", "In our tests on five chlorides and bromides, the gap in r²SCAN with a U was up to 1.5 eV too narrow.", "r²SCAN+U can choose the wrong magnetic order, or give one to a crystal that really has none."], "caution": "The crystal's structure or ground state is in some doubt; see the notes after the results.", "values": {"mean_surface_energy_J_per_m2": 0.22, "ionisation_energy_eV": [5.2, 4.97], "electron_affinity_eV": [4.28, 4.05], "ionisation_energy_hse06_eV": [5.32, 5.08], "electron_affinity_hse06_eV": [4.03, 3.79], "mean_tensile_surface_stress_averaged_over_directions_N_per_m": -0.1, "outer_atoms_move_out_from_slab_middle_A": [{"Cl": 0.13}, {"Cl": 0.04}], "moment_within_spheres_of_topmost_atoms_μB": [{"V": 2.41}, {"V": 2.55}], "their_moment_within_spheres_in_the_crystal_μB": [{"V": 2.55}, {"V": 2.55}]}, "structure": {"cell": {"a": 9.202, "c": 25.345}, "sites": [["Tl", "6c", 0, 0, 0.278], ["Nb", "18f", 0.0439, 0.2016, 0.547], ["V", "3a", 0, 0, 0], ["Cl", "18f", 0.029, 0.2409, 0.9419], ["Cl", "18f", 0.0482, 0.2442, 0.1675], ["Cl", "18f", 0.0508, 0.2364, 0.389]], "relaxed_in": "r²SCAN+U (U = 1 eV on V)", "starting_structure": "a measured one from the Crystallography Open Database", "slab": {"atoms": 81, "thickness_A": 22.8, "surface_cell": {"a": 9.2, "b": 9.98, "gamma": 117.5}}}, "ground_state": {"method": "r²SCAN+U", "program": "dft", "energy_above_hull_meV_per_atom": 2, "magnetic_order": "ferromagnetic", "kind_of_order_is_decided_in_this_method": false}, "notes_on_the_results": {"notes": ["The values leave out spin–orbit coupling, which takes the crystal's gap from 0.92 to 0.89 eV, and can move both band edges.", "The remaining notes are on the crystal's structure and ground state.", "The magnetic order is undecided, since the lowest states are too close to rank with confidence. The spins lie 9.2 Å or more apart and hardly couple, so they would be paramagnetic at all but the lowest temperatures."]}, "run_times": {"this_property": ["The learned potential PET-OMat, first guess at the structure, which DFT may not use (27 atoms): 18 s on 4 vCPUs (AMD EPYC).", "The learned potential PET-OMat, screening and relaxations of candidate slabs, 5 runs: from 66 s (at most 96 atoms, 1 face) to 6.5 min (at most 96 atoms, 9 faces) on 16 vCPUs, summing to 17 min.", "r²SCAN+U relaxation in a fixed cell, 6 runs (spin-polarised, cell with vacuum): from 83 s (54 atoms, 9 k-points, 5 steps) to 5.5 min (135 atoms, 6 k-points, 5 steps) on 16 vCPUs (AMD EPYC), summing to 23 min.", "r²SCAN+U single point, 19 runs (spin-polarised): from 16 s (27 atoms, 4×4×4 k-mesh) to 7.8 min (81 atoms, 36 k-points, cell with vacuum) on 16 vCPUs (AMD EPYC), summing to 46 min.", "r²SCAN+U single point with band energies, 4 runs (spin-polarised): from 14 s (27 atoms, 50 k-points, bands at 1 k-point) to 8.0 min (135 atoms, 9 k-points, bands at 14 k-points, cell with vacuum) on 16 vCPUs (AMD EPYC), summing to 17 min.", "r²SCAN+U single point with band energies (27 atoms, 16 k-points, bands at 1 k-point, spin-polarised): 20 s on 4 vCPUs (AMD EPYC).", "HSE06 single point with band energies (27 atoms, 16 k-points, bands at 1 k-point, spin-polarised): 65 s on 16 vCPUs (AMD EPYC).", "PBEsol+U single point (27 atoms, 9 k-points, spin-polarised): 25 s on 4 vCPUs (AMD EPYC).", "HSE06 single point (27 atoms, 16 k-points, spin-polarised): 5.3 min on 16 vCPUs (AMD EPYC).", "HSE06 single point, 3 runs (4 k-points, spin-polarised, cell with vacuum): from 3.9 min (54 atoms) to 16 min (81 atoms) on 16 vCPUs (AMD EPYC), summing to 24 min.", "Together these used 36 vCPU-hours.", "These runs were for 5 cuts of its faces together."]}}